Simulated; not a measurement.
{"fragment": "Al(iPr-amd)(CH3)2", "formula": "AlC10H23N2", "abbreviations": {"iPr-amd": "N,N'-diisopropylacetamidinate, C8H17N2"}, "face": "θ-CuAl₂(001)", "about": "Part of a network of reactions for the thermal atomic layer deposition of CuAl2 on itself. The slab was cut from the crystal at rev-vdW-DF2's lattice (a = 6.044, c = 4.870 Å), and is 7.1 Å thick, with its lowest 55% of atoms held and Al outermost. In rev-vdW-DF2 it had the lowest surface energy of 29 endings of 9 low-index faces that aren't polar, each in its smallest cell, at chemical potentials midway between those of the film's equilibria with its two neighbouring solids. In rev-vdW-DF2's tests of this slab with Cl, CO and an adatom, a finer k-mesh than the energies' moved an energy of adsorption by up to 0.07 eV (5.8%), a wider cell (where the site was the same) by 0.02 eV (1.8%), and more held layers by 0.10 eV (8.0%), where the percentages are of those energies' mean size. The film is taken to be this form of the crystal, though it may grow in another, or be amorphous.", "method": "Plane-wave PAW DFT. rev-vdW-DF2 made the structures and vibrations, from starts that learned potentials proposed, and r²SCAN+rVV10, optB88-vdW and RPBE are single points on those structures. optB88-vdW is close kin to rev-vdW-DF2, so their agreement shows little, and RPBE has no dispersion, so it binds large fragments too weakly. A star marks what is adsorbed. Each fragment is alone in its cell on a clean face, where a film that grows is crowded and rough. Energies are electronic, with no zero-point energy unless they say so. The slab is Al80Cu30, with its lowest 60 atoms held, in a cell of 1.83 nm² by 25 Å, with a dipole correction. Its k-mesh is 2×2 shifted for structures and 3×3 for energies, which are extrapolated from a Gaussian smearing of 0.2 eV. Each energy had a search for lower electronic states. rev-vdW-DF2's also tested for a magnet, and the other methods have spin only where it found one. Free molecules and solids were relaxed in rev-vdW-DF2 too, in cells and meshes of their own, and each method has one cutoff for them and the slab. Atoms count as bonded within 1.22 times the sum of their covalent radii plus 0.1 Å, and hollows of different stacking aren't told apart. Wavenumbers are with the slab held still, so by the reduced mass the stretch of a bond to one of its atoms is too low, by up to about half where that atom is much the lighter.", "search": "The learned potential PET-MAD relaxed 112 starts, which were made by docking it at random sites. It then tried 96 changes to the lowest. Another learned potential relaxed 144 more starts. DFT relaxed 4 of the proposed structures.", "known_errors": ["Against 9 binding energies of H, O and small molecules on Ru, Rh and Ir, derived from measurements, the mean absolute error was 0.33 eV (29% of the mean size) in rev-vdW-DF2, 0.49 (43%) in r²SCAN+rVV10, 0.33 (29%) in optB88-vdW and 0.29 (25%) in RPBE. In rev-vdW-DF2, all of them were too strong. RPBE's error is mostly that of NH₃ and two alkanes, which it binds too weakly or not at all. In rev-vdW-DF2, 7 differences between them of over 0.2 eV (0.61 on average) were 25% off, and 100% had the right sign. So rev-vdW-DF2 missed our pass mark (0.2 eV and 25%, with differences under 50% off and 85% right in sign). Trends between faces are barely tested. No measured case had a halogen, a precursor or a large ligand, or was on Mo or a compound.", "In all 26 whole reactions that were checked against tabulated enthalpies (of metal halides, carbonyls and RuO₄), all four methods put the way from the gaseous precursor to the film too far uphill, by a mean 1.6 to 1.9 eV a molecule (47% to 57% of the mean size). Their spread doesn't show this error, and how it's shared among the steps is unknown.", "A random 75 early fragments were searched again, about three times as hard and from another seed. In rev-vdW-DF2 that found a state over 0.1 eV lower (3% of a mean formation energy) in 6 of them, by at most 0.8 eV. The larger ones among them had had about 50 to 65 starts on PET-MAD, where later ones have 112."], "first_starts_that_became_something_else_on_PET-MAD": {"Al(iPr-amd)(CH3)* + CH3*": 25}, "adsorption_energy_eV": {"reaction": "Al(iPr-amd)(CH3)2(g) → Al(iPr-amd)(CH3)2*", "rev-vdW-DF2": -0.99, "r²SCAN+rVV10": -1.13, "optB88-vdW": -1.17, "RPBE": 1.3, "range": "2.47 eV, 215% of their mean size (0.18 eV without RPBE)", "signs": "differ, but only by RPBE's"}, "formation_energy_eV": {"reaction": "Al(solid) + 10 CH4(g) + 2 NH3(g) → Al(iPr-amd)(CH3)2* + 11.5 H2(g)", "rev-vdW-DF2": 5.68, "r²SCAN+rVV10": 6.52, "optB88-vdW": 5.19, "RPBE": 9.9, "range": "4.71 eV, 69% of their mean size (1.33 eV without RPBE)", "signs": "agree"}, "desorption": {"about": "Whole, by detailed balance with an ideal gas, assuming that every collision sticks with no barrier, on 15 sites a nm². It may react sooner. The adsorbate's atoms vibrate harmonically on a rigid slab, with imaginary modes and those under 50 cm⁻¹ raised to that, which understates the entropy of what is loosely bound.", "°C": [200, 300, 400], "rev-vdW-DF2_zero_point_change_on_adsorbing_eV": 0.01, "free_energy_of_adsorption_at_10_Pa_eV": {"r²SCAN+rVV10": [0.59, 0.95, 1.31], "optB88-vdW": [0.55, 0.91, 1.27]}, "log10_rate_constant_per_s": {"r²SCAN+rVV10": [10.0, 12.1, 13.5], "optB88-vdW": [9.6, 11.7, 13.2], "range": [0.4, 0.4, 0.3]}, "unbound_at_this_structure_or_too_weakly_bound_for_a_rate_in": ["rev-vdW-DF2", "RPBE"]}, "in_rev-vdW-DF2": {"bonded": "C to 1 Al; N to 1 Al (×2)", "bonds_to_the_slab_Å": {"C14–Al(s)": [2.15], "N15–Al(s)": [2.0], "N26–Al(s)": [2.0]}, "own_bonds_Å": {"Al1–C2": 1.98, "Al1–C6": 1.99, "Al1–C14": 2.52, "C10–C14": 1.52, "Al1–N15": 2.01, "C14–N15": 1.55, "N15–C16": 1.52, "C16–C18": 1.53, "C16–C22": 1.53, "Al1–N26": 1.95, "C14–N26": 1.56, "N26–C27": 1.51, "C27–C29": 1.53, "C27–C33": 1.53}, "bader_charge_e": -1.71, "bader_charges_e": {"Al1": 2.33, "C2": -0.72, "C6": -0.67, "C10": 0.01, "C14": -0.13, "N15": -1.43, "C16": 0.3, "C18": 0.01, "C22": 0.01, "N26": -1.46, "C27": 0.29, "C29": 0.02, "C33": -0.0}, "work_function_eV": {"clean": 4.06, "with_it": 3.69}, "largest_move_of_a_slab_atom_Å": 0.55, "wavenumbers_cm-1": "50 66 75 86 99 114 116 140 143 149 154 177 187 202 207 215 228 232 239 256 271 274 288 300 320 343 390 421 438 442 468 511 563 570 579 589 605 642 662 665 696 717 737 816 840 887 903 905 918 930 950 1018 1044 1061 1081 1095 1117 1131 1139 1149 1173 1200 1287 1293 1328 1331 1337 1345 1353 1366 1368 1382 1396 1403 1409 1412 1416 1423 1425 1432 1435 1441 1445 1456 1472 2794 2884 2887 2912 2919 2928 2938 2947 2960 2961 2967 2973 2977 2979 2994 2995 3005 3006 3008 3010 3018 3024 3061", "poses_and_their_eV_above_it_on_the_structures_mesh": [["C to 1 Al; N to 1 Al (×2)", 0.0], ["C to 1 Al; N to 1 Al (×2)", 0.05], ["Al to 4 Al and 1 Cu; C to 1 Al; N to 1 Al", 0.28]], "structure_Å": "Al1 0.00 0.00 3.26; C2 -1.37 1.41 3.07; H3 -1.08 2.28 2.46; H4 -1.62 1.80 4.08; H5 -2.32 1.03 2.65; C6 0.27 -0.41 5.19; H7 1.03 -1.16 5.46; H8 0.53 0.52 5.74; H9 -0.68 -0.75 5.63; C10 2.35 -2.44 2.82; H11 2.21 -3.48 2.52; H12 2.14 -2.35 3.89; H13 3.41 -2.22 2.66; C14 1.51 -1.52 1.93; N15 1.72 -0.02 2.23; C16 2.75 0.40 3.27; H17 2.61 -0.26 4.14; C18 2.42 1.83 3.72; H19 1.39 1.95 4.08; H20 3.09 2.13 4.54; H21 2.56 2.53 2.88; C22 4.22 0.35 2.88; H23 4.51 -0.58 2.36; H24 4.48 1.20 2.22; H25 4.84 0.44 3.78; N26 -0.03 -1.61 2.15; C27 -0.78 -2.80 2.69; H28 -0.96 -3.50 1.85; C29 -0.18 -3.65 3.82; H30 -0.97 -4.34 4.16; H31 0.66 -4.27 3.49; H32 0.13 -3.05 4.68; C33 -2.16 -2.30 3.16; H34 -2.61 -1.60 2.44; H35 -2.85 -3.15 3.28; H36 -2.08 -1.79 4.13; Al(s) 2.20 -2.08 -0.03; Al(s) 1.89 0.85 0.43; Al(s) -0.64 -1.22 0.29"}, "run_times": ["a search for a fragment's poses with the learned potential PET-MAD (146 atoms): 2,416 s on 16 vCPUs (Intel Xeon).", "relaxations with a learned potential, and not DFT (146 atoms): 35 s on one shared H100.", "rev-vdW-DF2 relaxation of a slab, 5 runs (110 to 146 atoms): 31 to 1,135 s each on 16 vCPUs (AMD EPYC, Intel Xeon).", "rev-vdW-DF2 single point on a slab, with a search for lower electronic states, 3 runs (110 to 146 atoms): 31 to 487 s each on 16 vCPUs (AMD EPYC, Intel Xeon).", "r²SCAN+rVV10 single point on a slab, with a search for lower electronic states, 2 runs (110 to 146 atoms): 165 to 217 s each on 16 vCPUs (AMD EPYC).", "optB88-vdW single point on a slab, with a search for lower electronic states, 2 runs (110 to 146 atoms): 66 to 91 s each on 16 vCPUs (AMD EPYC).", "RPBE single point on a slab, with a search for lower electronic states, 2 runs (110 to 146 atoms): 41 to 68 s each on 16 vCPUs (AMD EPYC).", "rev-vdW-DF2 force constants of an adsorbate by finite differences in the DFT code, 6 runs (146 atoms): 780 to 2,482 s each on 16 vCPUs (AMD EPYC, Intel Xeon)."]}